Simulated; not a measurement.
{"formula": "La2YHfAs4", "space_group": "P2/m", "property": "orbital make-up of the electronic states", "method": {"name": "r²SCAN+rVV10, with Löwdin's projections of the states", "program": "our DFT code", "known_error": "In our tests on 61 crystals, our DFT code and VASP agreed within 0.05 eV on a centre and 1 point on a share nine times in ten, but another choice of orbitals often changes a share by 10 to 60% of itself, and typically moves a centre by 0.1 eV, or by 0.3 for an early metal's d and 0.7 for a metal's p."}, "notes": ["Our DFT code projects the states on free atoms' orbitals, made orthogonal by Löwdin's method, and our own script averages over energy, so counts and shares are approximate.", "A shell's centre is the mean energy of the middle 80% of its filled states, over all its element's atoms, and its marks are the means around their 10% and 90% points. Its count includes its share of the bonds, so a formally empty shell has one too.", "Energies are from the Fermi level, and states are counted down to −12 eV, or −17 for La 5d, Y 4d, Hf 5d, As 4s and As 4p. A shell may have gaps between its marks, so its centre is a mean and needn't be a level. Weight in a distant band can pull a mark far out, and the centre too.", "Densities of states are of both spins, and are converged to about 5%, except beside narrow peaks and in dips. Those at the Fermi level are averaged over about 0.1 eV, so beside a steep edge they take in its tail.", "The rest of the states lies in shells that aren't named, such as most elements' outer s, or in no orbital, as between the atoms. Most metals' empty p shells aren't projected on, so their neighbours' counts and shares take in part of that weight.", "The d shells of La and Y are wide enough to take in part of the neighbours' states, so their weight in the filled states and at the Fermi level can be too high.", "The f shell of La is empty in the free atom, so its count is mixed in from other states, and its weight in the filled states and at the Fermi level depends much on the projection.", "These states are calculated without spin–orbit coupling, which would split Hf 5d."], "structure": {"cell": {"a": 7.157, "b": 4.124, "c": 7.212, "beta": 109.13}, "sites": [["La", "1a", 0, 0, 0], ["La", "1e", 0.5, 0.5, 0], ["Y", "1f", 0, 0.5, 0.5], ["Hf", "1g", 0.5, 0, 0.5], ["As", "2m", 0.2531, 0, 0.7279], ["As", "2n", 0.2687, 0.5, 0.2779]], "relaxed_in": "r²SCAN+rVV10", "starting_structure": "a calculated one from the Alexandria database"}, "values": {"filled_shells": {"La 5d": {"electrons_per_atom": 2.0, "centre_eV": null, "lower_mark_eV": null, "upper_mark_eV": -1.1}, "La 4f": {"electrons_per_atom": 0.2, "centre_eV": -2.07, "lower_mark_eV": -5.3, "upper_mark_eV": -0.5}, "Y 4d": {"electrons_per_atom": 2.0, "centre_eV": null, "lower_mark_eV": null, "upper_mark_eV": -1.4}, "Hf 5d": {"electrons_per_atom": 2.7, "centre_eV": null, "lower_mark_eV": null, "upper_mark_eV": -1.2}, "As 4s": {"electrons_per_atom": 1.5, "centre_eV": -10.83, "lower_mark_eV": -11.4, "upper_mark_eV": -10.0}, "As 4p": {"electrons_per_atom": 3.8, "centre_eV": -2.85, "lower_mark_eV": -4.3, "upper_mark_eV": -1.7}}, "states_at_the_fermi_level_per_eV_per_atom": 0.23, "mean_states_per_eV_per_atom_in_ranges_from_the_fermi_level": {"−1.5 to 0 eV": 0.16, "−0.3 to 0 eV": 0.2, "0 to 0.3 eV": 0.33, "0 to 1.5 eV": 0.48}, "shares_at_the_fermi_level_percent": {"La 5d": 34, "Hf 5d": 26, "As 4p": 16, "Y 4d": 13, "La 4f": 7, "the rest": 4}, "states_at_the_fermi_level_per_eV_per_atom_of_its_element": {"La 5d": 0.32, "La 4f": 0.065, "Y 4d": 0.24, "Hf 5d": 0.48, "As 4s": 0.002, "As 4p": 0.076}}, "ground_state": {"method": "r²SCAN+rVV10", "program": "our DFT code", "energy_above_hull_meV_per_atom": 20, "magnetic_order": "none"}, "notes_on_the_results": {"notes": ["Part of La 5d lies far down, among the s bands, which pull its lower mark down to −9.1 eV, and can pull its centre too, which comes out at −3.15 eV, so neither is given as a value.", "Part of Y 4d lies far down, among the s bands, which pull its lower mark down to −9.5 eV, and can pull its centre too, which comes out at −3.21 eV, so neither is given as a value.", "Part of Hf 5d lies far down, among the s bands, which pull its lower mark down to −8.2 eV, and can pull its centre too, which comes out at −3.14 eV, so neither is given as a value.", "Within 1.5 eV of the Fermi level the density of states, per eV and atom and averaged over about 0.1 eV, is highest (0.79) at the upper end of that range. Within 1.5 eV of the Fermi level it is lowest (0.087) at −0.90 eV."]}, "run_times": {"this_property": ["Our DFT code, r²SCAN+rVV10 single point with density of states (8 atoms, 270 k-points, 1,600-point k-mesh for the density of states): 38 s on 16 vCPUs (AMD EPYC)."]}}